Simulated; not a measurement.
{"formula": "Al2BiSb", "space_group": "I-42d", "property": "quasiparticle band gap", "method": {"name": "G₀W₀ from r²SCAN, without phonons or spin–orbit coupling, but for the values that name the coupling", "program": "dft", "known_error": "In our tests on nine simple compounds of Tl, Pb or Bi, G₀W₀ from r²SCAN was 0.3 eV too wide on average with spin–orbit coupling."}, "notes": ["For the gap with spin–orbit coupling, each band edge is moved as the coupling moves it in r²SCAN.", "The DFT code gives the quasiparticle levels, and our own scripts extrapolate them in plane waves and k-points and interpolate them onto a denser mesh of k-points.", "The remaining notes are on the crystal's structure and ground state.", "The ground state's two gaps alone don't show whether spin–orbit coupling has inverted the bands."], "structure": {"cell": {"a": 6.247, "c": 12.489}, "sites": [["Al", "8d", 0.2591, 0.25, 0.125], ["Bi", "4a", 0, 0, 0], ["Sb", "4b", 0, 0, 0.5]], "relaxed_in": "r²SCAN+rVV10", "starting_structure": "a calculated one from the Alexandria database"}, "values": {"band_gap_eV": 1.45, "gap_type": "direct", "valence_top_at": "Γ", "conduction_bottom_at": "Γ", "least_direct_gap_eV": 1.45, "numerical_error_eV": 0.06, "quasiparticle_weight_at_valence_top": 0.77, "quasiparticle_weight_at_conduction_bottom": 0.78, "gap_between_the_same_states_in_r²SCAN_eV": 1.11, "gap_between_the_same_states_with_bare_exchange_eV": 5.5, "band_gap_with_spin_orbit_eV": 1.06, "least_direct_gap_with_spin_orbit_eV": 1.06}, "ground_state": {"method": "r²SCAN+rVV10", "program": "dft", "energy_above_hull_meV_per_atom": 14, "band_gap_eV": 1.1, "band_gap_with_spin_orbit_eV": 0.71, "magnetic_order": "none"}, "notes_on_the_results": {"notes": ["G₀W₀ starts from r²SCAN without rVV10, whose gap on this structure is 1.11 eV.", "On 75 k-points, with the screening and the empty bands cut off at 100 eV, G₀W₀'s gap is an unconverged 1.52 eV. Extrapolating the mesh, from 32 and 75 points, changes that by +0.03 eV. Extrapolating the basis, by runs with harder PAW files and cutoffs of up to 260 eV on a coarser mesh, and by a remainder that is fitted to higher cutoffs in small cells, changes it by −0.10 eV. The numerical error is about ±0.06 eV, mostly from the basis.", "With the coupling, r²SCAN's least direct gap is 0.73 eV. Its bands are taken not to be inverted, since the states on the gap's two sides don't exchange their weights on the elements."]}, "run_times": {"this_property": ["G₀W₀@r²SCAN quasiparticle energies with their ground state, 4 runs (8 atoms): from 9 s (4 k-points, 589 bands, 100 eV screening cutoff) to 47 s (4 k-points, 1,239 bands, 165 eV screening cutoff) on 4 vCPUs (AMD EPYC), summing to 1.9 min.", "G₀W₀@r²SCAN quasiparticle energies with their ground state, 2 runs (8 atoms): 33 s (4 k-points, 2,386 bands, 260 eV screening cutoff) and 57 s (75 k-points, 589 bands, 100 eV screening cutoff) on 16 vCPUs.", "r²SCAN+rVV10 single point with band energies (8 atoms, 36 k-points, bands at 16 k-points): 6 s on 4 vCPUs (AMD EPYC 9R45).", "r²SCAN single point, 2 runs (8 atoms): 5 s (36 k-points) and 8 s (147 k-points) on 4 vCPUs (AMD EPYC).", "r²SCAN single point with band energies, 3 runs (8 atoms, 36 k-points): from 6 s (bands at 14 k-points) to 10 s (bands at 49 k-points) on 4 vCPUs, summing to 23 s.", "r²SCAN+SOC single point with band energies, 2 runs (8 atoms, 36 k-points): 10 s (bands at 8 k-points) and 33 s (with a search for the band edges over many further k-points) on 4 vCPUs (Intel Xeon).", "Together these used 37 vCPU-minutes."]}}